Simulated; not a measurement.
{"formula": "Y3Zn2Ge4", "space_group": "C2/m", "property": "plasma frequency and Fermi velocity", "method": {"name": "r²SCAN", "program": "The DFT code and BoltzTraP2 26.3.1", "known_error": "In our tests on 28 metals, its plasma frequencies missed the measured ones by 13% in the median and were mostly too high, most of all in the magnets Fe and FeSn, at 1.7 and 2.6 times the measured."}, "notes": ["BoltzTraP2 interpolated the bands from 2378 irreducible k-points. The sums over the Fermi surface are at 300 K, without spin–orbit coupling. The plasma frequency is Drude's, unscreened. All electrons are taken to have one mean free path λ, which isn't calculated. Correlations that make electrons heavier are left out."], "structure": {"cell": {"a": 11.176, "b": 4.117, "c": 8.512, "beta": 111.47}, "sites": [["Y", "2a", 0, 0, 0], ["Y", "4i", 0.3781, 0, 0.3094], ["Zn", "4i", 0.3144, 0, 0.6578], ["Ge", "4i", 0.0865, 0, 0.3944], ["Ge", "4i", 0.2877, 0, 0.9396]], "relaxed_in": "r²SCAN", "starting_structure": "a calculated one from the Alexandria database"}, "values": {"plasma_frequency_eV": 2.87, "rms_fermi_velocity_1e5_m_per_s": 4.13, "resistivity_times_mean_free_path_1e-16_ohm_m2": 27.5, "lowest_plasma_frequency_eV": 2.15, "highest_plasma_frequency_eV": 3.28, "resistivity_times_mean_free_path_along_best_axis_1e-16_ohm_m2": 20.9, "resistivity_times_mean_free_path_along_worst_axis_1e-16_ohm_m2": 44.2}, "ground_state": {"method": "r²SCAN", "program": "dft", "energy_above_hull_meV_per_atom": 70, "magnetic_order": "none"}, "notes_on_the_results": {"notes": ["The plasma frequency is 3.28 eV along b, 3.05 at 13° from [10−1] and 2.15 at 4° from [101], with a root mean square of 2.87. On their own k-mesh, these sums have 0.37 states per eV and atom at the Fermi level.", "The resistivity times λ is 20.9 × 10⁻¹⁶ Ω m² along b, 25.8 at 14° from [10−1] and 44.2 at 3° from [101], with a harmonic mean of 27.5."]}, "run_times": {"this_property": ["r²SCAN single point with band energies, 7 runs (9 atoms, 240 k-points): from 10 s (bands at 134 k-points) to 38 s (bands at 2,378 k-points) on 16 vCPUs (AMD EPYC), summing to 2.2 min.", "BoltzTraP2, band interpolation and Boltzmann transport, 4 runs (9 atoms, 5 bands): from 3 s (134 irreducible k-points) to 26 s (2,378 irreducible k-points) on 4 vCPUs (AMD EPYC), summing to 37 s.", "Together these used 38 vCPU-minutes."]}}